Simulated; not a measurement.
{"material": "Fd-3m HfMo₂(111) on Fm-3m PrH₂(111)", "family": "joints between two conductors", "design": {"substrate": "PrH2", "film": "HfMo2", "fit": 1}, "method": "One abrupt interface between two stoichiometric slabs in vacuum, at 0 K, with the film strained to the substrate. Indices are on the axes of each space group's standard setting. Each crystal was relaxed beforehand in r²SCAN+rVV10 in VASP. The learned potential PET-MAD ranked its faces and endings, and with D3 chose the arrangement, and but for magnetic metals and some other magnets set the film's thinning and inner displacements and each slab's far face, which DFT holds as they are. r²SCAN+rVV10 in our DFT code (PAW, 480 eV, dipole correction) relaxed up to 6 Å on each side of the interface, and the same atoms of each slab alone, for up to three pairs of endings. The values are those of the pair with the highest work of separation less the cost of its two cuts, which is the potential's less what the bare slabs gain in DFT.", "check_against_measurements": {"summary": "The works were compared with published values for 30 pairs. The 6 pairs of solid elements, whose values rest on estimated surface energies, were 0.27 J/m² off (root mean square), but the 24 of a metal on a carbide, nitride or boride, mostly measured as liquid drops and then raised by 28% (the median by which the solid metals' calculated surface energies exceed their liquids' measured surface tensions), were 1.3 J/m² too high on average, and their differences hardly beat predicting none (1.15 against 1.26 J/m²). The work functions of 41 faces, nearly all of elements, were 0.31 eV off, and 0.11 eV too low on average. Works between other compounds, and the distance, are unchecked. About a fifth of the library was added after this comparison: most of its magnets, ordered alloys and semimetals, every crystal of over 24 atoms, and those with Pr, Nd or a noble gas.", "properties": {"work of separation": {"bar": "missed, with an error in a change of 1.18 J/m², against a bar of 0.45 and 1.44 for predicting no change", "least_change_taken_as_resolved": "1.45 J/m²"}, "contact potential": {"bar": "missed, with an error in a change of 0.41 eV, against a bar of 0.30 and 0.82 for predicting no change", "least_change_taken_as_resolved": "0.45 eV"}}}, "warnings": ["The 4f electrons of Pr are held in the core, as for a trivalent atom, by pslibrary's PAW files with an added f projector that was set by agreement with VASP.", "Nothing tests how far the two crystals would react in time, or whether this interface could be grown. Other faces, endings or oxygen contents can give very different values."], "caution": "Some of these results are doubtful; see the notes after them.", "substrate": {"formula": "PrH2", "space_group": "Fm-3m", "lattice_lengths_A": [5.542, 5.542, 5.542], "face": "(111)", "cells_in_the_ending": 1, "outer_planes_before_relaxing": "H, Pr at 0.8 Å, H at 1.6 Å", "on_the_relaxed_bare_face": "each element's outermost atom lies at a depth of 0.0 Å for H and 0.9 Å for Pr", "bare_work_function_eV": 2.88}, "film": {"formula": "HfMo2", "space_group": "Fd-3m", "lattice_lengths_A": [7.535, 7.535, 7.535], "face": "(111)", "cells_in_the_ending": 1, "outer_planes_before_relaxing": "Mo₃, Hf at 1.6 Å, Mo at 2.2 Å, Hf at 2.7 Å", "on_the_relaxed_bare_face": "each element's outermost atom lies at a depth of 0.0 Å for Mo and 1.6 Å for Hf", "note": "The lattice lengths are the unstrained crystal's, and the bare levels the strained film's.", "bare_work_function_eV": 4.92}, "fit": "4 cells of HfMo₂(111) on 7 of PrH₂(111), with [1-10] along [2-31], in 93.1 Å² and 156 atoms; the film is strained by −2.7% and −2.7% in the plane and +2.4% along its normal", "values": {"work_of_separation_J_per_m2": 2.37, "shortest_distance_across_A": 1.9, "contact_potential_eV": 2.05}, "standard_errors": {"work_of_separation_J_per_m2": 0.02, "contact_potential_eV": 0.54, "shortest_distance_across_A": 0.01}, "definitions": {"work_of_separation_J_per_m2": "The energy to part the interface into two relaxed slabs, with the film still strained.", "shortest_distance_across_A": "The shortest distance between an atom of the substrate and one of the film.", "contact_potential_eV": "The film's work function less the substrate's, on the bare faces that join.", "standard_errors": "Rough allowances for tied endings, a field in a slab, charge in r²SCAN's bands or a semimetal's gap on the k-mesh. They aren't statistical, and leave out the method's own error."}, "search": ["the learned potential PET-MAD, with D3's dispersion, relaxed 48 placings of 3 pairs of endings, and has a work of separation of 2.54 J/m² for this one", "PrH₂ ends, before relaxing and in one cell of its face, in H, Pr at 0.8 Å, H at 1.6 Å", "HfMo₂ ends, before relaxing and in one cell of its face, in Mo₃, Hf at 1.6 Å, Mo at 2.2 Å, Hf at 2.7 Å", "the potential has no spin, and was given La in place of Pr"], "other_endings": ["in the same DFT with HfMo₂ ending in Hf, Mo at 0.5 Å, Hf at 1.1 Å, Mo₃ at 2.7 Å, which ranks 0.07 J/m² behind: contact potential +0.97 eV and work of separation 2.33 J/m², with a bare work function of 3.84 eV for HfMo₂ and Mo–H nearest across (its joined cell's furthest atom, of H, moved 0.99 Å)", "in the same DFT with HfMo₂ ending in Hf, Mo₃ at 1.6 Å, which ranks 1.08 J/m² behind: contact potential +0.07 eV and work of separation 1.57 J/m², with a bare work function of 2.95 eV for HfMo₂ and Hf–H nearest across (its joined cell's furthest atom, of H, moved 1.64 Å; less sure, for a rearranged joined cell)", "another pair of endings ties with the first, in this ranking or in the potential's alone, so its values could have come first"], "bonding": "shortest distance across 1.90 Å (Mo–H, the film's atom first); contacts within 1.17 times their covalent radii and 0.7 Å of both atoms' shortest: Mo–H 7.5 per nm² at 1.90–2.07 Å, Mo–Pr 6.4 per nm² at 3.03–3.71 Å", "structure": {"cell_A": [[-1.959, 10.18, 0.0], [-7.837, -6.787, 0.0], [0.0, 0.0, 38.4]], "symbols": "H Pr H H Pr H H Pr H H Pr H H Pr H H Pr H H Pr H H Pr H H Pr H H Pr H H Pr H H Pr H H Pr H H Pr H H Pr H H Pr H H Pr H H Pr H H Pr H H Pr H H Pr H H Pr H H Pr H H Pr H H Pr H H Pr H H Pr H H Pr H Hf Mo Hf Mo Mo Mo Hf Mo Hf Mo Mo Mo Hf Mo Hf Mo Mo Mo Hf Mo Hf Mo Mo Mo Hf Mo Hf Mo Mo Mo Hf Mo Hf Mo Mo Mo Hf Mo Hf Mo Mo Mo Hf Mo Hf Mo Mo Mo Hf Mo Hf Mo Mo Mo Hf Mo Hf Mo Mo Mo Hf Mo Hf Mo Mo Mo Hf Mo Hf Mo Mo Mo", "substrate_atoms": 84, "positions_from_the_learned_potential_A": [[-5.88, -1.13, 6.75], [-3.92, 6.78, 7.69], [-3.93, -2.27, 8.46], [-3.92, 6.79, 10.03], [-3.92, -2.26, 10.91], [-5.88, -1.13, 11.77], [-3.95, -2.25, 13.35], [-5.88, -1.11, 14.25], [-3.91, 6.78, 14.99], [-5.9, -1.41, 16.69], [-5.84, -3.69, 17.64], [-3.85, -2.48, 18.22], [-7.84, 2.26, 6.75], [-3.92, -0.0, 7.69], [-5.89, 1.13, 8.46], [-3.92, 0.0, 10.03], [-5.88, 1.13, 10.91], [-7.84, 2.26, 11.77], [-5.89, 1.13, 13.34], [-7.87, 2.27, 14.18], [-3.87, -0.03, 14.96], [-7.97, 2.2, 16.57], [-7.59, 0.11, 17.63], [-5.8, 1.02, 16.15], [-3.92, 2.26, 6.75], [-1.96, 10.18, 7.69], [-1.97, 1.13, 8.46], [-0.0, 0.0, 10.03], [-1.96, 1.13, 10.91], [-3.92, 2.26, 11.77], [-1.92, 1.14, 13.36], [-3.89, 2.25, 14.19], [-0.05, -0.02, 14.95], [-3.85, 2.24, 16.6], [-3.96, -0.1, 17.42], [-2.13, 1.2, 18.21], [-5.88, 5.66, 6.75], [-1.96, 3.39, 7.69], [-3.93, 4.52, 8.46], [-1.96, 3.39, 10.03], [-3.92, 4.52, 10.91], [-5.88, 5.66, 11.77], [-3.91, 4.52, 13.35], [-5.88, 5.67, 14.17], [-1.96, 3.4, 15.08], [-5.78, 5.69, 16.57], [-5.91, 3.34, 17.19], [-4.35, 4.66, 18.36], [-7.84, -4.53, 6.75], [-5.88, 3.39, 7.69], [-7.85, 4.52, 8.46], [-5.88, 3.39, 10.03], [-7.84, 4.52, 10.91], [-7.84, -4.52, 11.77], [-7.85, 4.53, 13.33], [-7.81, -4.52, 14.25], [-5.87, 3.39, 14.79], [-8.03, -4.34, 16.69], [-0.04, 0.12, 17.42], [-7.94, 4.5, 16.04], [-1.96, 5.66, 6.75], [-5.88, -3.4, 7.69], [-7.85, -2.27, 8.46], [-5.88, -3.39, 10.03], [-7.84, -2.26, 10.91], [-1.96, 5.66, 11.77], [-7.82, -2.27, 13.38], [-1.94, 5.65, 14.21], [-5.87, -3.36, 15.07], [-1.74, 5.74, 16.66], [-2.2, 3.55, 17.7], [-7.78, -2.24, 18.89], [-1.96, -1.13, 6.75], [-7.84, -0.0, 7.69], [-1.97, 7.91, 8.46], [-7.84, 0.0, 10.03], [-1.96, 7.92, 10.91], [-1.96, -1.13, 11.77], [-1.95, 7.9, 13.35], [-1.96, -1.15, 14.16], [-7.85, -0.0, 15.06], [-1.94, -1.11, 16.63], [-3.77, 6.8, 17.45], [-1.77, 8.09, 18.22], [-1.86, -1.1, 31.65], [-4.8, -1.67, 31.22], [-3.82, 1.16, 30.67], [-2.85, 7.94, 29.01], [-3.34, -1.39, 29.02], [-1.38, 0.31, 29.01], [-3.83, 1.16, 27.35], [-1.88, -1.11, 26.81], [-4.81, -1.67, 26.26], [-2.85, 0.02, 24.61], [-5.32, 0.88, 24.62], [-4.32, 7.66, 24.62], [-4.82, -1.66, 22.99], [-3.83, 1.17, 22.42], [-1.87, -1.1, 21.87], [-4.88, 2.24, 20.15], [-2.22, 1.37, 20.09], [-4.37, -0.19, 20.35], [-2.84, 3.99, 31.65], [-5.78, 3.42, 31.22], [-4.8, 6.25, 30.67], [-1.87, 2.85, 29.01], [-4.32, 3.7, 29.02], [-2.36, 5.4, 29.01], [-4.81, 6.25, 27.35], [-2.85, 3.98, 26.81], [-5.79, 3.42, 26.26], [-3.83, 5.1, 24.61], [-6.26, 5.96, 24.57], [-3.35, 2.56, 24.58], [-5.79, 3.42, 22.93], [-4.83, 6.23, 22.4], [-2.84, 3.91, 21.81], [-3.89, -2.66, 20.1], [-3.36, 6.48, 20.4], [-5.25, 4.74, 20.05], [-5.78, -4.49, 31.65], [-0.88, 1.72, 31.22], [-7.74, -2.23, 30.67], [-6.77, 4.55, 29.01], [-7.26, -4.78, 29.02], [-5.3, -3.08, 29.01], [-7.75, -2.23, 27.35], [-5.79, -4.5, 26.81], [-0.89, 1.72, 26.26], [-6.76, -3.38, 24.6], [-1.39, 4.26, 24.61], [-8.22, 4.28, 24.61], [-0.87, 1.72, 22.98], [-7.75, -2.25, 22.46], [-5.73, -4.47, 21.79], [-8.77, -1.13, 20.24], [-6.27, -1.93, 20.21], [-8.22, -3.71, 20.19], [-6.76, 0.6, 31.65], [-1.86, 6.81, 31.22], [-8.72, 2.86, 30.67], [-5.79, -0.54, 29.01], [-8.24, 0.31, 29.02], [-6.28, 2.01, 29.01], [-8.73, 2.86, 27.35], [-6.77, 0.59, 26.81], [-1.87, 6.81, 26.26], [-7.76, 1.73, 24.59], [-2.37, 9.35, 24.61], [-7.26, -0.81, 24.61], [-1.88, 6.8, 23.0], [-8.71, 2.84, 22.42], [-6.84, 0.6, 21.82], [-7.64, -6.19, 20.34], [-7.24, 3.15, 20.12], [-9.33, 1.35, 20.09]], "relaxed_positions_A": [[-5.88, -1.13, 6.75], [-3.92, 6.78, 7.69], [-3.93, -2.27, 8.46], [-3.92, 6.79, 10.03], [-3.92, -2.26, 10.91], [-5.88, -1.13, 11.77], [-3.92, -2.26, 13.32], [-5.87, -1.17, 14.15], [-3.91, 6.8, 14.91], [-5.91, -1.37, 16.61], [-5.83, -3.63, 17.51], [-3.87, -2.37, 18.14], [-7.84, 2.26, 6.75], [-3.92, -0.0, 7.69], [-5.89, 1.13, 8.46], [-3.92, 0.0, 10.03], [-5.88, 1.13, 10.91], [-7.84, 2.26, 11.77], [-5.87, 1.12, 13.32], [-7.87, 2.22, 14.08], [-3.9, -0.0, 14.9], [-7.95, 2.2, 16.5], [-7.68, 0.1, 17.48], [-5.84, 1.07, 16.4], [-3.92, 2.26, 6.75], [-1.96, 10.18, 7.69], [-1.97, 1.13, 8.46], [-0.0, 0.0, 10.03], [-1.96, 1.13, 10.91], [-3.92, 2.26, 11.77], [-1.95, 1.15, 13.32], [-3.87, 2.29, 14.11], [-0.02, -0.0, 14.9], [-3.85, 2.26, 16.52], [-3.97, -0.03, 17.29], [-2.08, 1.15, 18.11], [-5.88, 5.66, 6.75], [-1.96, 3.39, 7.69], [-3.93, 4.52, 8.46], [-1.96, 3.39, 10.03], [-3.92, 4.52, 10.91], [-5.88, 5.66, 11.77], [-3.91, 4.54, 13.31], [-5.86, 5.67, 14.11], [-1.95, 3.41, 15.02], [-5.81, 5.7, 16.51], [-5.91, 3.36, 17.15], [-4.26, 4.66, 18.32], [-7.84, -4.53, 6.75], [-5.88, 3.39, 7.69], [-7.85, 4.52, 8.46], [-5.88, 3.39, 10.03], [-7.84, 4.52, 10.91], [-7.84, -4.52, 11.77], [-7.84, 4.52, 13.32], [-7.85, -4.5, 14.15], [-5.89, 3.38, 14.79], [-8.01, -4.38, 16.62], [-0.01, 0.07, 17.29], [-7.9, 4.5, 16.36], [-1.96, 5.66, 6.75], [-5.88, -3.4, 7.69], [-7.85, -2.27, 8.46], [-5.88, -3.39, 10.03], [-7.84, -2.26, 10.91], [-1.96, 5.66, 11.77], [-7.83, -2.26, 13.35], [-1.95, 5.65, 14.16], [-5.88, -3.4, 15.0], [-1.83, 5.71, 16.6], [-2.19, 3.51, 17.56], [-7.77, -2.25, 18.79], [-1.96, -1.13, 6.75], [-7.84, -0.0, 7.69], [-1.97, 7.91, 8.46], [-7.84, 0.0, 10.03], [-1.96, 7.92, 10.91], [-1.96, -1.13, 11.77], [-1.96, 7.9, 13.31], [-1.95, -1.13, 14.09], [-7.83, -0.03, 15.0], [-1.96, -1.11, 16.52], [-3.89, 6.81, 17.3], [-1.87, 8.03, 18.13], [-1.84, -1.1, 31.65], [-4.78, -1.67, 31.21], [-3.8, 1.16, 30.66], [-2.83, 7.94, 29.0], [-3.32, -1.39, 29.01], [-1.36, 0.31, 29.01], [-3.81, 1.16, 27.34], [-1.86, -1.11, 26.8], [-4.79, -1.67, 26.26], [-2.83, 0.02, 24.58], [-5.29, 0.87, 24.59], [-4.31, 7.66, 24.58], [-4.8, -1.67, 22.91], [-3.81, 1.18, 22.38], [-1.85, -1.11, 21.76], [-4.82, 2.23, 20.09], [-2.24, 1.37, 19.99], [-4.35, -0.21, 20.29], [-2.82, 3.99, 31.65], [-5.76, 3.42, 31.21], [-4.78, 6.25, 30.66], [-1.85, 2.85, 29.0], [-4.3, 3.7, 29.01], [-2.34, 5.4, 29.01], [-4.79, 6.25, 27.34], [-2.83, 3.98, 26.8], [-5.77, 3.42, 26.26], [-3.82, 5.1, 24.57], [-6.25, 5.95, 24.55], [-3.32, 2.56, 24.57], [-5.77, 3.41, 22.85], [-4.82, 6.22, 22.34], [-2.82, 3.92, 21.71], [-3.88, -2.66, 20.02], [-3.34, 6.47, 20.3], [-5.26, 4.77, 19.98], [-5.76, -4.49, 31.65], [-0.86, 1.72, 31.21], [-7.72, -2.23, 30.66], [-6.75, 4.55, 29.0], [-7.24, -4.78, 29.01], [-5.28, -3.08, 29.01], [-7.73, -2.23, 27.34], [-5.77, -4.5, 26.8], [-0.87, 1.72, 26.26], [-6.75, -3.39, 24.57], [-1.38, 4.26, 24.58], [-8.22, 4.27, 24.58], [-0.87, 1.7, 22.9], [-7.73, -2.25, 22.41], [-5.73, -4.47, 21.7], [-8.73, -1.12, 20.22], [-6.26, -1.91, 20.14], [-8.21, -3.73, 20.13], [-6.74, 0.6, 31.65], [-1.84, 6.81, 31.21], [-8.7, 2.86, 30.66], [-5.77, -0.54, 29.0], [-8.22, 0.31, 29.01], [-6.26, 2.01, 29.01], [-8.71, 2.86, 27.34], [-6.75, 0.59, 26.8], [-1.85, 6.81, 26.26], [-7.73, 1.72, 24.57], [-2.35, 9.35, 24.58], [-7.24, -0.82, 24.58], [-1.87, 6.8, 22.92], [-8.69, 2.83, 22.38], [-6.81, 0.6, 21.74], [-7.65, -6.18, 20.28], [-7.21, 3.13, 20.1], [-9.32, 1.36, 20.0]], "largest_force_eV_per_A": 0.049}, "notes_on_the_results": {"warnings": ["The joined cell has rearranged, moving an atom of H in PrH₂ by 1.8 Å, and another search could end elsewhere."]}, "run_times": ["structure search with the learned potential PET-MAD and D3 (156 atoms): 257 s on 16 vCPUs (AMD EPYC).", "r²SCAN+rVV10 relaxation of a slab in our DFT code, 7 runs (72 to 156 atoms): 72 to 514 s each on 16 vCPUs (AMD EPYC, Intel Xeon).", "r²SCAN+rVV10 single point of a slab in our DFT code, 7 runs (72 to 156 atoms): 40 to 755 s each on 16 vCPUs (AMD EPYC, Intel Xeon)."]}